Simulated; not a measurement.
{"formula": "K3Zn2CoF9", "space_group": "P-3m1", "property": "relaxed structure and formation energy", "method": {"name": "r²SCAN+U (U = 2.3 eV on Co)", "program": "dft", "known_error": "On oxides and halides with a U in our tests, it missed measured formation enthalpies by 0.03 eV per atom and volumes by 1% on average. Its competing phases and elements may have used any of our builds. Put on one zero, their energies agreed within 0.13 meV per atom in nine of ten, but about one magnetic run in fifty ended in another state."}, "notes": ["A learned potential took the relaxation's first steps, and DFT finished it. No distortion of lower symmetry was looked for, except any that an order of spins or orbitals brings, so the crystal may be unstable against one.", "The hull is built from a list of measured and predicted phases of these elements, in the same method. Most of those were relaxed by a learned potential and then loosely by DFT, which in a few left the potential's cell as it was.", "The energies of the metals with a U, and of O₂, F₂ and Cl₂, each have a shift that is fitted to measured formation enthalpies.", "In our tests on fluorides of Cr and Co, the method favoured the metal's higher valence by about 0.2 eV per metal atom, which bears on the energy above the hull.", "A label such as K1 counts that element's sites, in the structure's order.", "The formation energy is relative to bcc K, hcp Zn, Co's fitted energy and F₂'s fitted energy.", "Our list of phases has no other structure of this formula, so none was compared.", "Its gap is called direct or indirect in the zone of the magnetic cell, which is twice as large as the crystal's primitive cell and folds its bands.", "In our tests on five chlorides and bromides, the gap in r²SCAN with a U was up to 1.5 eV too narrow. We have tested no fluoride, whose gap may be several eV too narrow.", "r²SCAN+U can choose the wrong magnetic order, or give one to a crystal that really has none."], "caution": "Some of these results are doubtful; see the notes after them.", "structure": {"cell": {"a": 5.734, "c": 7.016}, "sites": [["K", "1a", 0, 0, 0], ["K", "2d", "1/3", "2/3", 0.334], ["Zn", "2d", "1/3", "2/3", 0.8338], ["Co", "1b", 0, 0, 0.5], ["F", "3e", 0.5, 0, 0], ["F", "6i", 0.1676, 0.8324, 0.6668]], "relaxed_in": "r²SCAN+U (U = 2.3 eV on Co)", "before_relaxation": {"source": "a calculated one from the Alexandria database", "space_group": "P-3m1", "cell": {"a": 5.837, "c": 7.132}, "sites": [["K", "1a", 0, 0, 0], ["K", "2d", "1/3", "2/3", 0.3336], ["Zn", "2d", "1/3", "2/3", 0.8328], ["Co", "1b", 0, 0, 0.5], ["F", "3e", 0.5, 0, 0], ["F", "6i", 0.1666, 0.8334, 0.6659]]}}, "values": {"formation_energy_eV_per_atom": -2.795, "energy_above_hull_meV_per_atom": 1, "band_gap_eV": 3.98, "gap_is_direct": false, "least_direct_gap_eV": 3.99, "density_g_per_cm3": 3.97, "volume_Å3_per_atom": 13.32, "magnetic_order": "antiferromagnetic", "kind_of_order_is_decided_in_this_method": true, "net_moment_μB_per_formula_unit": 0.0, "dimensions_of_bonding": 3, "is_polar": false, "nearest_neighbours_Å": {"Zn–F": 2.02, "Co–F": 2.03, "K–F": 2.86}, "neighbours": {"K1": "12 F at 2.87 Å [KF₁₂ cuboctahedron]", "K2": "12 F (3 at 2.86 and 9 at 2.87 Å) [KF₁₂ cuboctahedron]", "Zn": "6 F at 2.02 Å [ZnF₆ octahedron]", "Co": "6 F at 2.03 Å [CoF₆ octahedron]", "F1": "2 Zn at 2.02 Å (180° apart) and 4 K at 2.87 Å", "F2": "1 Zn at 2.02 Å, 1 Co at 2.03 Å (Zn–F–Co 180°) and 4 K (1 at 2.86 and 3 at 2.87 Å)"}, "shortest_distances_of_other_pairs_Å": {"K–Zn": 3.51, "K–Co": 3.51}, "lowest_mixture_of_other_formulas": [{"formula": "KZnF3", "space_group": "Pm-3m", "share_of_atoms": 0.667, "formation_energy_eV_per_atom": -2.848, "structure_is_from": "the Materials Project"}, {"formula": "KCoF3", "space_group": "Pm-3m", "share_of_atoms": 0.333, "formation_energy_eV_per_atom": -2.694, "structure_is_from": "the Materials Project"}], "energy_above_that_mixture_meV_per_atom": 1}, "notes_on_the_results": {"notes": ["Through its 6 F, Zn shares corners with 3 Zn (Zn–F–Zn 180°) and 3 Co. Through its 6 F, Co shares corners with 6 Zn. That count leaves out K.", "Occupations of the d shells' natural orbitals, out of 1 for each spin, with U = 2.3 eV on Co: Co, majority 1.00 × 5 and minority 1.00 × 2, 0.09 × 2, 0.03.", "The electrons with a U may settle in several states, and this is the lowest that a search found in this cell."]}, "run_times": {"relaxation_and_ground_state": ["The learned potential PET-OMat, first guess at the structure, which DFT may not use (15 atoms): 12 s on 4 vCPUs (AMD EPYC).", "r²SCAN+U single point, 7 runs: from 10 s (15 atoms, 4×4×4 k-mesh, light settings) to 35 s (30 atoms, 16 k-points, spin-polarised, light settings) on 4 vCPUs (Intel Xeon), summing to 2.4 min.", "r²SCAN+U single point, 5 runs (spin-polarised): from 10 s (30 atoms, 32 k-points, light settings) to 43 s (30 atoms, 144 k-points) on 16 vCPUs (Intel Xeon), summing to 1.7 min.", "r²SCAN+U search for the lowest filling of the orbitals, 2 runs (spin-polarised, light settings): 27 s (30 atoms, 9 k-points) and 4.7 min (15 atoms, 18 k-points) on 4 vCPUs (Intel Xeon).", "r²SCAN+U relaxation (15 atoms, 4×4×4 k-mesh, spin-polarised, 5 steps): 12 s on 16 vCPUs (Intel Xeon).", "r²SCAN+U single point (15 atoms, 4×4×4 k-mesh, spin-polarised): 5.2 min on 4 vCPUs (Intel Xeon).", "r²SCAN+U single point with band energies, 2 runs (30 atoms, 144 k-points, spin-polarised): 80 s (bands at 43 k-points) and 83 s (bands at 74 k-points) on 16 vCPUs (Intel Xeon).", "Together these used 2.1 vCPU-hours."]}}